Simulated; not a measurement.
{"formula": "Sc3Te", "space_group": "P4/mmm", "property": "orbital make-up of the electronic states", "method": {"name": "r²SCAN, with Löwdin's projections of the states", "program": "our DFT code", "known_error": "In our tests on 61 crystals, our DFT code and VASP agreed within 0.05 eV on a centre and 1 point on a share nine times in ten, but another choice of orbitals often changes a share by 10 to 60% of itself, and typically moves a centre by 0.1 eV, or by 0.3 for an early metal's d and 0.7 for a metal's p."}, "notes": ["Our DFT code projects the states on free atoms' orbitals, made orthogonal by Löwdin's method, and our own script averages over energy, so counts and shares are approximate.", "A shell's centre is the mean energy of the middle 80% of its filled states, over all its element's atoms, and its marks are the means around their 10% and 90% points. Its count includes its share of the bonds, so a formally empty shell has one too.", "Energies are from the Fermi level, and states are counted down to −17 eV. A shell may have gaps between its marks, so its centre is a mean and needn't be a level. Weight in a distant band can pull a mark far out, and the centre too.", "Densities of states are of both spins, and are converged to about 5%, except beside narrow peaks and in dips. Those at the Fermi level are averaged over about 0.1 eV, so beside a steep edge they take in its tail.", "The rest of the states lies in shells that aren't named, such as most elements' outer s, or in no orbital, as between the atoms. Most metals' empty p shells aren't projected on, so their neighbours' counts and shares take in part of that weight.", "The d shell of Sc is wide enough to take in part of the neighbours' states, so its weight in the filled states and at the Fermi level can be too high.", "These states are calculated without spin–orbit coupling, which would split Te 5p."], "caution": "The crystal's structure or ground state is in some doubt; see the notes after the results.", "structure": {"cell": {"a": 3.794, "c": 6.499}, "sites": [["Sc", "1a", 0, 0, 0], ["Sc", "2h", 0.5, 0.5, 0.2559], ["Te", "1b", 0, 0, 0.5]], "relaxed_in": "r²SCAN", "starting_structure": "a calculated one from the Alexandria database"}, "values": {"filled_shells": {"Sc 3d": {"electrons_per_atom": 1.9, "centre_eV": -1.17, "lower_mark_eV": -4.3, "upper_mark_eV": -0.2}, "Te 5s": {"electrons_per_atom": 1.7, "centre_eV": -12.68, "lower_mark_eV": -13.2, "upper_mark_eV": -10.7}, "Te 5p": {"electrons_per_atom": 4.6, "centre_eV": -4.46, "lower_mark_eV": -5.9, "upper_mark_eV": -2.4}}, "states_at_the_fermi_level_per_eV_per_atom": 0.89, "mean_states_per_eV_per_atom_in_ranges_from_the_fermi_level": {"−1.5 to 0 eV": 0.84, "−0.3 to 0 eV": 0.92, "0 to 0.3 eV": 1.14, "0 to 1.5 eV": 1.18}, "shares_at_the_fermi_level_percent": {"Sc 3d": 89, "Te 5p": 1, "the rest": 10}, "states_at_the_fermi_level_per_eV_per_atom_of_its_element": {"Sc 3d": 1.05, "Te 5s": 0.002, "Te 5p": 0.049}}, "ground_state": {"method": "r²SCAN", "program": "our DFT code", "energy_above_hull_meV_per_atom": 113, "magnetic_order": "ferrimagnetic", "kind_of_order_is_decided_in_this_method": false}, "notes_on_the_results": {"notes": ["Within 1.5 eV of the Fermi level the density of states, per eV and atom and averaged over about 0.1 eV, is highest (1.66) at +1.40 eV. Within 1.5 eV of the Fermi level it is lowest (0.42) at −1.35 eV.", "The remaining notes are on the crystal's structure and ground state.", "Another structure of this formula, one from Alexandria in space group Cmcm, lies 93 meV per atom below the crystal.", "The magnetic order is undecided, since the lowest states are too close to rank with confidence. DFT often gives a metal weak moments that the real one lacks, so this one's may not be real."]}, "run_times": {"this_property": ["Our DFT code, r²SCAN single point with density of states (4 atoms, 486 k-points, 2,890-point k-mesh for the density of states, spin-polarised): 74 s on 4 vCPUs (Intel Xeon)."]}}